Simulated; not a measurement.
{"formula": "Mn3Ni2Pt3", "space_group": "Immm", "property": "relaxed structure and formation energy", "method": {"name": "r²SCAN", "program": "our DFT code", "known_error": "On magnetic metals in our tests, it missed measured formation enthalpies by 0.08 eV per atom and volumes by 2% on average. Its competing phases and elements may have used any of our builds. Put on one zero, their energies agreed within 0.13 meV per atom in nine of ten, but about one magnetic run in fifty ended in another state."}, "notes": ["A learned potential took the relaxation's first steps, and DFT finished it. No distortion of lower symmetry was looked for, except any that an order of spins or orbitals brings, so the crystal may be unstable against one.", "The values with spin–orbit coupling rest on a further run, with no atom moved and the spins started along c. All the others leave it out. In our tests on six compounds, our DFT code and VASP differed by 0.01 eV per atom on average in the coupling's effect on the formation energy.", "The hull is built from a list of measured and predicted phases of these elements, in the same method. Most of those were relaxed by a learned potential and then loosely by DFT, which in a few left the potential's cell as it was.", "In our tests the cohesive energies of 22 transition metals missed by 0.4 eV per atom on average, and a compound carries its elements' errors in proportion.", "The states at the Fermi level are averaged over about 0.1 eV.", "A label such as Mn1 counts that element's sites, in the structure's order.", "The formation energy is relative to antiferromagnetic δ-Mn (lower in r²SCAN than its usual form), ferromagnetic fcc Ni and fcc Pt.", "Our list of phases has no other structure of this formula, so none was compared.", "r²SCAN can give a metal moments that are too large, or that the real one lacks, and can choose the wrong order.", "r²SCAN's large moments on Mn made several metals' volumes over 5% too large in our tests."], "caution": "Some of these results are doubtful; see the notes after them.", "structure": {"cell": {"a": 3.702, "b": 3.885, "c": 15.153}, "sites": [["Mn", "2a", 0, 0, 0], ["Mn", "4j", 0.5, 0, 0.3655], ["Ni", "4i", 0, 0, 0.2522], ["Pt", "2c", 0.5, 0.5, 0], ["Pt", "4j", 0.5, 0, 0.1323]], "relaxed_in": "r²SCAN", "before_relaxation": {"source": "a calculated one from the Alexandria database", "space_group": "Immm", "cell": {"a": 3.656, "b": 3.92, "c": 15.535}, "sites": [["Mn", "2a", 0, 0, 0], ["Mn", "4j", 0.5, 0, 0.3632], ["Ni", "4i", 0, 0, 0.2523], ["Pt", "2c", 0.5, 0.5, 0], ["Pt", "4j", 0.5, 0, 0.1313]]}}, "values": {"formation_energy_eV_per_atom": -0.496, "energy_above_hull_meV_per_atom": 74, "cohesive_energy_eV_per_atom": 5.0, "band_gap_eV": 0.0, "states_at_fermi_level_per_eV_per_atom": 0.35, "unenhanced_sommerfeld_coefficient_mJ_per_K2_per_mol_of_atoms": 0.82, "density_g_per_cm3": 13.22, "volume_Å3_per_atom": 13.62, "magnetic_order": "antiferromagnetic", "kind_of_order_is_decided_in_this_method": false, "net_moment_μB_per_formula_unit": 0.0, "formation_energy_with_spin_orbit_eV_per_atom": -0.483, "band_gap_with_spin_orbit_eV": 0.0, "states_at_fermi_level_with_spin_orbit_per_eV_per_atom": 0.37, "dimensions_of_bonding": 3, "is_polar": false, "nearest_neighbours_Å": {"Mn–Ni": 2.53, "Ni–Pt": 2.59, "Mn–Pt": 2.68}, "neighbours": {"Mn1": "8 Pt (4 at 2.68 and 4 at 2.73 Å) and 4 Mn at 2.82 Å [cuboctahedron]", "Mn2": "4 Ni (2 at 2.53 and 2 at 2.64 Å), 6 Pt (4 at 2.68 and 2 at 2.75 Å) and 2 Mn at 2.82 Å [cuboctahedron]", "Ni": "4 Mn (2 at 2.53 and 2 at 2.64 Å), 4 Pt (2 at 2.59 and 2 at 2.61 Å) and 4 Ni at 2.68 Å [cuboctahedron]", "Pt1": "8 Mn (4 at 2.68 and 4 at 2.75 Å) and 4 Pt at 2.79 Å [cuboctahedron]", "Pt2": "4 Ni (2 at 2.59 and 2 at 2.61 Å), 6 Mn (4 at 2.68 and 2 at 2.73 Å) and 2 Pt at 2.79 Å [cuboctahedron]"}, "lowest_mixture_of_other_formulas": [{"formula": "MnPt", "space_group": "P4/mmm", "share_of_atoms": 0.75, "formation_energy_eV_per_atom": -0.76, "structure_is_from": "the Materials Project"}, {"formula": "Ni", "share_of_atoms": 0.25}], "energy_above_that_mixture_meV_per_atom": 74}, "notes_on_the_results": {"notes": ["The magnetic order is undecided, since the lowest states are too close to rank with confidence."]}, "run_times": {"relaxation_and_ground_state": ["The learned potential PET-OMat, first guess at the structure, which DFT may not use (8 atoms): 8 s on 4 vCPUs (Intel Xeon).", "Our DFT code, r²SCAN single point, 6 runs (8 atoms, spin-polarised): from 10 s (100 k-points) to 35 s (480 k-points, light settings) on 4 vCPUs (Intel Xeon), summing to 2.2 min.", "Our DFT code, r²SCAN single point, 11 runs (spin-polarised): from 10 s (8 atoms, 784 k-points) to 28 s (16 atoms, 240 k-points, light settings) on 16 vCPUs, summing to 3.2 min.", "Our DFT code, r²SCAN relaxation, 3 runs (spin-polarised, 6 steps): from 11 s (8 atoms, 384 k-points) to 13 s (16 atoms, 180 k-points) on 16 vCPUs (AMD EPYC), summing to 35 s.", "Our DFT code, r²SCAN single point with band energies (16 atoms, 392 k-points, bands at 212 k-points, spin-polarised): 60 s on 16 vCPUs (Intel Xeon).", "Our DFT code, r²SCAN single point with density of states (16 atoms, 98 k-points, 784-point k-mesh for the density of states, spin-polarised): 17 s on 16 vCPUs (AMD EPYC).", "Our DFT code, r²SCAN+SOC single point with density of states (16 atoms, 98 k-points, 784-point k-mesh for the density of states): 83 s on 16 vCPUs (AMD EPYC).", "Together these used 1.9 vCPU-hours."]}}